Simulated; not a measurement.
{"material": "monolayer PbI₂ on Ni(111)", "family": "contacts to monolayer semiconductors", "design": {"channel": "PbI2", "contact": "Ni", "face": null}, "system": "monolayer PbI₂ on Ni(111)", "channel": "PbI₂", "contact": "Ni", "contact_structure": "fcc", "contact_face": "(111)", "method": "One unstrained sheet on a slab of the contact, relaxed in r²SCAN+rVV10 by our DFT code, with 0.1 eV of Gaussian smearing, from a structure that the learned potential PET-MAD had chosen and relaxed. The Fermi level and the electrostatic potential are from r²SCAN+rVV10 single points in our DFT code. The work of separation is from r²SCAN+rVV10 single points on the whole and its two parts, in our DFT code. The free sheet's HSE06 band edges, from our DFT code, with spin–orbit shifts from HSE06 runs with and without the coupling in our DFT code, are placed by the electrostatic potential at the sheet's innermost atoms. The values are the cells' weighted mean. The check against measurements used spin–orbit shifts from r²SCAN+rVV10 in VASP, and wasn't repeated with the shifts that are used here.", "check_against_measurements": {"summary": "Against published spectra of 18 monolayers on clean conductors (such as those of Bruix et al.), hole barriers were 0.20 eV off (root mean square, and 0.64 at worst), and the change from one channel to another 0.13 eV off, while three monolayer transistors' electron barriers (Xing et al. and Liu et al.) were 0.16 to 0.63 eV under the calculated ones. The change from one contact to another is much less sure: in those spectra it was 0.23 eV off, no better than predicting no change (0.20), and in devices, mostly of thicker flakes that were calculated as one sheet, it was 0.34 eV off against 0.42, a gain that rests on one laboratory's series, with only 5 of 14 large calculated changes measured at half their size or more. One more measured contact gave no result, as its relaxation didn't settle. A later comparison, with one spectrum each of MoSSe, WSSe, PtTe₂, phosphorene, arsenene and PbI₂ (such as that of Sakano et al.), was worse: their hole barriers were 0.38 eV off (0.73 for phosphorene), and a change of channel 0.41 eV, against 0.73 for predicting none. Beyond those, only the dichalcogenides of Mo and W, PtSe₂, InSe and GaSe were compared. The other properties, the metallic compounds and most of the other contacts weren't.", "properties": {"electron barrier": {"bar": "missed, with an error of 0.23 eV in a change of contact in spectra, against 0.20 for predicting no change, though it met the bar in devices and, over all the spectra, for a change of channel", "least_change_taken_as_resolved": "0.45 eV"}, "hole barrier": {"bar": "missed, with an error of 0.23 eV in a change of contact in spectra, against 0.20 for predicting no change, though it met the bar in devices and, over all the spectra, for a change of channel", "least_change_taken_as_resolved": "0.45 eV"}}, "failed": {"a barrier's change between two contacts, against spectra": "an error in a change of 0.23 eV, against a bar of 0.40 and 0.20 for predicting no change, though it beat that against devices"}}, "limits": "This is an ideal, clean and static contact to an undoped sheet, unlike a metal that is evaporated straight onto one. The free sheet's edges are moved rigidly, which leaves out the contact's screening of the gap and the mixing of their states. Barriers read from transistors can be far lower. Only pure Fe, Co and Ni have spin, and no charge density wave is looked for, though a contact's free top layer can relax into one. The sheet can shift one thin slab's work function by up to about 0.3 eV.", "caution": "Some of these results are doubtful; see the notes after them.", "definitions": "The electron barrier is the sheet's conduction edge less the Fermi level, and the hole barrier the Fermi level less its valence edge. The spacing is between the two facing planes of atoms. The work of separation parts the two without letting either relax.", "free_sheet": {"structure": "1T", "lattice_A": [4.556, 4.556], "ionisation_energy_eV": 6.732, "electron_affinity_eV": 4.278}, "values": {"electron_barrier_eV": null, "hole_barrier_eV": null, "work_function_of_slab_underside_eV": 4.828, "vacuum_level_change_on_adding_sheet_eV": -0.932, "rigid_work_of_separation_J_per_m2": 0.601, "spacing_between_outer_planes_A": 2.539}, "cells": [{"contact_thickness": "5 planes", "contact_strains": [0.0311, 0.0311], "area_A2": 71.9, "weight": 0.5, "values": {"electron_barrier_eV": null, "hole_barrier_eV": null, "work_function_of_slab_underside_eV": 4.825, "vacuum_level_change_on_adding_sheet_eV": -0.94, "rigid_work_of_separation_J_per_m2": 0.602, "spacing_between_outer_planes_A": 2.54}, "largest_force_eV_per_A": 0.025, "structure_from_learned_potential": {"cell_A": [[9.111, 0.0, 0.0], [-4.556, 7.891, 0.0], [0.0, 0.0, 27.954]], "symbols": ["I", "Pb", "I", "I", "Pb", "I", "I", "Pb", "I", "I", "Pb", "I", "Ni", "Ni", "Ni", "Ni", "Ni", "Ni", "Ni", "Ni", "Ni", "Ni", "Ni", "Ni", "Ni", "Ni", "Ni", "Ni", "Ni", "Ni", "Ni", "Ni", "Ni", "Ni", "Ni", "Ni", "Ni", "Ni", "Ni", "Ni", "Ni", "Ni", "Ni", "Ni", "Ni", "Ni", "Ni", "Ni", "Ni", "Ni", "Ni", "Ni", "Ni", "Ni", "Ni", "Ni", "Ni", "Ni", "Ni", "Ni", "Ni", "Ni", "Ni", "Ni", "Ni", "Ni", "Ni", "Ni", "Ni", "Ni", "Ni", "Ni", "Ni", "Ni", "Ni", "Ni", "Ni"], "positions_A": [[2.973, 5.45, 20.904], [2.949, 8.026, 18.886], [5.089, 6.466, 16.946], [0.618, 9.128, 20.797], [0.609, 11.846, 19.09], [2.988, 10.811, 17.036], [7.466, 5.282, 20.954], [7.541, 7.721, 18.817], [9.987, 6.378, 16.962], [5.319, 9.086, 20.795], [5.251, 11.85, 19.19], [7.427, 10.501, 17.193], [0.003, 0.025, 14.756], [2.456, 0.614, 14.722], [0.713, 2.422, 14.72], [-1.049, 4.247, 14.752], [-2.768, 6.064, 14.745], [4.901, 1.217, 14.707], [3.165, 3.041, 14.758], [1.403, 4.85, 14.743], [-0.382, 6.697, 14.758], [7.352, 1.792, 14.761], [5.607, 3.63, 14.716], [3.855, 5.45, 14.739], [2.108, 7.298, 14.751], [3.504, 6.879, 12.809], [-3.154, 7.486, 12.809], [-0.35, 1.416, 12.809], [7.009, 3.237, 12.809], [5.257, 5.058, 12.809], [3.855, 0.202, 12.809], [2.103, 2.023, 12.809], [0.35, 3.844, 12.809], [-1.402, 5.665, 12.809], [6.308, 0.809, 12.809], [4.556, 2.63, 12.809], [2.804, 4.451, 12.809], [1.051, 6.272, 12.809], [2.453, 5.868, 10.862], [4.906, 6.474, 10.862], [7.71, 0.405, 10.862], [5.958, 2.226, 10.862], [4.205, 4.046, 10.862], [-1.752, 7.081, 10.862], [1.051, 1.012, 10.862], [-0.701, 2.833, 10.862], [-2.453, 4.654, 10.862], [0.701, 7.688, 10.862], [3.504, 1.619, 10.862], [1.752, 3.44, 10.862], [0.0, 5.26, 10.862], [1.402, 4.856, 8.92], [3.855, 5.463, 8.92], [2.103, 7.284, 8.92], [4.906, 1.214, 8.92], [3.154, 3.035, 8.92], [-2.804, 6.07, 8.92], [0.0, 0.0, 8.92], [7.359, 1.821, 8.92], [5.607, 3.642, 8.92], [-0.35, 6.677, 8.92], [2.453, 0.607, 8.92], [0.701, 2.428, 8.92], [-1.051, 4.249, 8.92], [0.35, 3.844, 7.0], [2.804, 4.451, 7.0], [1.051, 6.272, 7.0], [3.855, 0.202, 7.0], [2.103, 2.023, 7.0], [5.257, 5.058, 7.0], [3.504, 6.879, 7.0], [6.308, 0.809, 7.0], [4.556, 2.63, 7.0], [-1.402, 5.665, 7.0], [-3.154, 7.486, 7.0], [-0.35, 1.416, 7.0], [7.009, 3.237, 7.0]]}, "structure_after_dft": {"cell_A": [[9.111, 0.0, 0.0], [-4.556, 7.891, 0.0], [0.0, 0.0, 27.954]], "symbols": ["I", "Pb", "I", "I", "Pb", "I", "I", "Pb", "I", "I", "Pb", "I", "Ni", "Ni", "Ni", "Ni", "Ni", "Ni", "Ni", "Ni", "Ni", "Ni", "Ni", "Ni", "Ni", "Ni", "Ni", "Ni", "Ni", "Ni", "Ni", "Ni", "Ni", "Ni", "Ni", "Ni", "Ni", "Ni", "Ni", "Ni", "Ni", "Ni", "Ni", "Ni", "Ni", "Ni", "Ni", "Ni", "Ni", "Ni", "Ni", "Ni", "Ni", "Ni", "Ni", "Ni", "Ni", "Ni", "Ni", "Ni", "Ni", "Ni", "Ni", "Ni", "Ni", "Ni", "Ni", "Ni", "Ni", "Ni", "Ni", "Ni", "Ni", "Ni", "Ni", "Ni", "Ni"], "positions_A": [[2.946, 5.356, 21.156], [2.986, 7.986, 19.231], [5.258, 6.606, 17.226], [0.714, 9.238, 21.128], [0.685, 11.916, 19.299], [2.939, 10.635, 17.288], [7.554, 5.286, 21.216], [7.56, 7.825, 19.248], [9.862, 6.579, 17.229], [5.288, 9.214, 21.119], [5.263, 11.889, 19.275], [7.56, 10.547, 17.383], [-0.002, 0.006, 14.75], [2.453, 0.608, 14.717], [0.702, 2.425, 14.719], [-1.051, 4.25, 14.738], [-2.798, 6.066, 14.758], [4.906, 1.216, 14.712], [3.151, 3.033, 14.789], [1.403, 4.851, 14.73], [-0.357, 6.677, 14.764], [7.358, 1.817, 14.772], [5.604, 3.64, 14.716], [3.85, 5.457, 14.73], [2.107, 7.284, 14.744], [3.504, 6.879, 12.798], [-3.154, 7.486, 12.798], [-0.35, 1.416, 12.798], [7.009, 3.237, 12.798], [5.257, 5.058, 12.798], [3.855, 0.202, 12.798], [2.103, 2.023, 12.798], [0.35, 3.844, 12.798], [-1.402, 5.665, 12.798], [6.308, 0.809, 12.798], [4.556, 2.63, 12.798], [2.804, 4.451, 12.798], [1.051, 6.272, 12.798], [2.453, 5.868, 10.821], [4.906, 6.474, 10.821], [7.71, 0.405, 10.821], [5.958, 2.226, 10.821], [4.205, 4.046, 10.821], [-1.752, 7.081, 10.821], [1.051, 1.012, 10.821], [-0.701, 2.833, 10.821], [-2.453, 4.654, 10.821], [0.701, 7.688, 10.821], [3.504, 1.619, 10.821], [1.752, 3.44, 10.821], [0.0, 5.26, 10.821], [1.402, 4.856, 8.84], [3.855, 5.463, 8.84], [2.103, 7.284, 8.84], [4.906, 1.214, 8.84], [3.154, 3.035, 8.84], [-2.804, 6.07, 8.84], [0.0, 0.0, 8.84], [7.359, 1.821, 8.84], [5.607, 3.642, 8.84], [-0.35, 6.677, 8.84], [2.453, 0.607, 8.84], [0.701, 2.428, 8.84], [-1.051, 4.249, 8.84], [0.35, 3.844, 6.901], [2.804, 4.451, 6.901], [1.051, 6.272, 6.901], [3.855, 0.202, 6.901], [2.103, 2.023, 6.901], [5.257, 5.058, 6.901], [3.504, 6.879, 6.901], [6.308, 0.809, 6.901], [4.556, 2.63, 6.901], [-1.402, 5.665, 6.901], [-3.154, 7.486, 6.901], [-0.35, 1.416, 6.901], [7.009, 3.237, 6.901]]}}, {"contact_thickness": "6 planes", "contact_strains": [0.0311, 0.0311], "area_A2": 71.9, "weight": 0.5, "values": {"electron_barrier_eV": null, "hole_barrier_eV": null, "work_function_of_slab_underside_eV": 4.83, "vacuum_level_change_on_adding_sheet_eV": -0.923, "rigid_work_of_separation_J_per_m2": 0.601, "spacing_between_outer_planes_A": 2.537}, "largest_force_eV_per_A": 0.02, "structure_from_learned_potential": {"cell_A": [[9.111, 0.0, 0.0], [-4.556, 7.891, 0.0], [0.0, 0.0, 29.914]], "symbols": ["I", "Pb", "I", "I", "Pb", "I", "I", "Pb", "I", "I", "Pb", "I", "Ni", "Ni", "Ni", "Ni", "Ni", "Ni", "Ni", "Ni", "Ni", "Ni", "Ni", "Ni", "Ni", "Ni", "Ni", "Ni", "Ni", "Ni", "Ni", "Ni", "Ni", "Ni", "Ni", "Ni", "Ni", "Ni", "Ni", "Ni", "Ni", "Ni", "Ni", "Ni", "Ni", "Ni", "Ni", "Ni", "Ni", "Ni", "Ni", "Ni", "Ni", "Ni", "Ni", "Ni", "Ni", "Ni", "Ni", "Ni", "Ni", "Ni", "Ni", "Ni", "Ni", "Ni", "Ni", "Ni", "Ni", "Ni", "Ni", "Ni", "Ni", "Ni", "Ni", "Ni", "Ni", "Ni", "Ni", "Ni", "Ni", "Ni", "Ni", "Ni", "Ni", "Ni", "Ni", "Ni", "Ni", "Ni"], "positions_A": [[3.011, 5.447, 22.865], [2.966, 8.024, 20.846], [5.107, 6.471, 18.904], [0.646, 9.132, 22.759], [0.663, 11.856, 21.058], [3.028, 10.807, 18.992], [7.522, 5.293, 22.914], [7.566, 7.729, 20.774], [10.005, 6.386, 18.913], [5.342, 9.088, 22.748], [5.295, 11.851, 21.141], [7.491, 10.514, 19.16], [0.003, 0.024, 16.71], [2.455, 0.613, 16.676], [0.713, 2.422, 16.674], [-1.05, 4.247, 16.707], [-2.768, 6.062, 16.7], [4.9, 1.218, 16.662], [3.162, 3.04, 16.714], [1.402, 4.85, 16.697], [-0.382, 6.697, 16.713], [7.351, 1.793, 16.716], [5.607, 3.628, 16.668], [3.855, 5.448, 16.692], [2.109, 7.299, 16.706], [3.504, 6.879, 14.765], [-3.154, 7.486, 14.765], [-0.35, 1.416, 14.765], [7.009, 3.237, 14.765], [5.257, 5.058, 14.765], [3.855, 0.202, 14.765], [2.103, 2.023, 14.765], [0.35, 3.844, 14.765], [-1.402, 5.665, 14.765], [6.308, 0.809, 14.765], [4.556, 2.63, 14.765], [2.804, 4.451, 14.765], [1.051, 6.272, 14.765], [2.453, 5.868, 12.817], [4.906, 6.474, 12.817], [7.71, 0.405, 12.817], [5.958, 2.226, 12.817], [4.205, 4.046, 12.817], [-1.752, 7.081, 12.817], [1.051, 1.012, 12.817], [-0.701, 2.833, 12.817], [-2.453, 4.654, 12.817], [0.701, 7.688, 12.817], [3.504, 1.619, 12.817], [1.752, 3.44, 12.817], [0.0, 5.26, 12.817], [1.402, 4.856, 10.861], [3.855, 5.463, 10.861], [2.103, 7.284, 10.861], [4.906, 1.214, 10.861], [3.154, 3.035, 10.861], [-2.804, 6.07, 10.861], [0.0, 0.0, 10.861], [7.359, 1.821, 10.861], [5.607, 3.642, 10.861], [-0.35, 6.677, 10.861], [2.453, 0.607, 10.861], [0.701, 2.428, 10.861], [-1.051, 4.249, 10.861], [0.35, 3.844, 8.92], [2.804, 4.451, 8.92], [1.051, 6.272, 8.92], [3.855, 0.202, 8.92], [2.103, 2.023, 8.92], [5.257, 5.058, 8.92], [3.504, 6.879, 8.92], [6.308, 0.809, 8.92], [4.556, 2.63, 8.92], [-1.402, 5.665, 8.92], [-3.154, 7.486, 8.92], [-0.35, 1.416, 8.92], [7.009, 3.237, 8.92], [-0.701, 2.833, 7.0], [1.752, 3.44, 7.0], [0.0, 5.26, 7.0], [-1.752, 7.081, 7.0], [1.051, 1.012, 7.0], [4.205, 4.046, 7.0], [2.453, 5.868, 7.0], [0.701, 7.688, 7.0], [3.504, 1.619, 7.0], [-2.453, 4.654, 7.0], [4.906, 6.474, 7.0], [7.71, 0.405, 7.0], [5.958, 2.226, 7.0]]}, "structure_after_dft": {"cell_A": [[9.111, 0.0, 0.0], [-4.556, 7.891, 0.0], [0.0, 0.0, 29.914]], "symbols": ["I", "Pb", "I", "I", "Pb", "I", "I", "Pb", "I", "I", "Pb", "I", "Ni", "Ni", "Ni", "Ni", "Ni", "Ni", "Ni", "Ni", "Ni", "Ni", "Ni", "Ni", "Ni", "Ni", "Ni", "Ni", "Ni", "Ni", "Ni", "Ni", "Ni", "Ni", "Ni", "Ni", "Ni", "Ni", "Ni", "Ni", "Ni", "Ni", "Ni", "Ni", "Ni", "Ni", "Ni", "Ni", "Ni", "Ni", "Ni", "Ni", "Ni", "Ni", "Ni", "Ni", "Ni", "Ni", "Ni", "Ni", "Ni", "Ni", "Ni", "Ni", "Ni", "Ni", "Ni", "Ni", "Ni", "Ni", "Ni", "Ni", "Ni", "Ni", "Ni", "Ni", "Ni", "Ni", "Ni", "Ni", "Ni", "Ni", "Ni", "Ni", "Ni", "Ni", "Ni", "Ni", "Ni", "Ni"], "positions_A": [[2.986, 5.369, 23.114], [3.015, 7.994, 21.191], [5.297, 6.622, 19.193], [0.75, 9.25, 23.092], [0.721, 11.924, 21.25], [2.984, 10.647, 19.244], [7.581, 5.295, 23.176], [7.601, 7.835, 21.21], [9.9, 6.583, 19.18], [5.324, 9.22, 23.076], [5.297, 11.9, 21.243], [7.582, 10.554, 19.346], [-0.002, 0.006, 16.711], [2.454, 0.609, 16.68], [0.702, 2.425, 16.683], [-1.051, 4.25, 16.701], [-2.797, 6.065, 16.72], [4.905, 1.216, 16.678], [3.153, 3.034, 16.748], [1.404, 4.85, 16.692], [-0.36, 6.676, 16.722], [7.357, 1.815, 16.73], [5.602, 3.64, 16.678], [3.851, 5.457, 16.691], [2.108, 7.285, 16.708], [3.504, 6.879, 14.761], [-3.154, 7.486, 14.761], [-0.35, 1.416, 14.761], [7.009, 3.237, 14.761], [5.257, 5.058, 14.761], [3.855, 0.202, 14.761], [2.103, 2.023, 14.761], [0.35, 3.844, 14.761], [-1.402, 5.665, 14.761], [6.308, 0.809, 14.761], [4.556, 2.63, 14.761], [2.804, 4.451, 14.761], [1.051, 6.272, 14.761], [2.453, 5.868, 12.794], [4.906, 6.474, 12.794], [7.71, 0.405, 12.794], [5.958, 2.226, 12.794], [4.205, 4.046, 12.794], [-1.752, 7.081, 12.794], [1.051, 1.012, 12.794], [-0.701, 2.833, 12.794], [-2.453, 4.654, 12.794], [0.701, 7.688, 12.794], [3.504, 1.619, 12.794], [1.752, 3.44, 12.794], [0.0, 5.26, 12.794], [1.402, 4.856, 10.816], [3.855, 5.463, 10.816], [2.103, 7.284, 10.816], [4.906, 1.214, 10.816], [3.154, 3.035, 10.816], [-2.804, 6.07, 10.816], [0.0, 0.0, 10.816], [7.359, 1.821, 10.816], [5.607, 3.642, 10.816], [-0.35, 6.677, 10.816], [2.453, 0.607, 10.816], [0.701, 2.428, 10.816], [-1.051, 4.249, 10.816], [0.35, 3.844, 8.846], [2.804, 4.451, 8.846], [1.051, 6.272, 8.846], [3.855, 0.202, 8.846], [2.103, 2.023, 8.846], [5.257, 5.058, 8.846], [3.504, 6.879, 8.846], [6.308, 0.809, 8.846], [4.556, 2.63, 8.846], [-1.402, 5.665, 8.846], [-3.154, 7.486, 8.846], [-0.35, 1.416, 8.846], [7.009, 3.237, 8.846], [-0.701, 2.833, 6.908], [1.752, 3.44, 6.908], [0.0, 5.26, 6.908], [-1.752, 7.081, 6.908], [1.051, 1.012, 6.908], [4.205, 4.046, 6.908], [2.453, 5.868, 6.908], [0.701, 7.688, 6.908], [3.504, 1.619, 6.908], [-2.453, 4.654, 6.908], [4.906, 6.474, 6.908], [7.71, 0.405, 6.908], [5.958, 2.226, 6.908]]}}], "notes_on_the_results": {"why_null": "Values of electron_barrier_eV and hole_barrier_eV that aren't known to be sound are left out.", "notes": ["some of the sheet's atoms lie about a bond's length from the contact's, so mixed states may lie in its gap"]}, "run_times": ["starting structure from the learned potential PET-MAD, 2 runs (77 to 90 atoms): 70 to 84 s each on 16 vCPUs (AMD EPYC).", "r²SCAN+rVV10 relaxation in our DFT code, 2 runs (77 to 90 atoms): 1,130 to 3,285 s each on 60 vCPUs (AMD EPYC).", "r²SCAN+rVV10 single point in our DFT code, 2 runs (77 to 90 atoms): 2,855 to 4,251 s each on 60 vCPUs (AMD EPYC, Intel Xeon).", "r²SCAN+rVV10 single points on the whole and its two parts in our DFT code, 2 runs (77 to 90 atoms): 864 to 1,063 s each on 60 vCPUs (AMD EPYC, Intel Xeon).", "HSE06 run on the free sheet of PbI₂ for its spin–orbit shifts, without the coupling, started from r²SCAN, in our DFT code (3 atoms): 760 s on 16 vCPUs (Intel Xeon).", "HSE06 run on the free sheet of PbI₂ for its spin–orbit shifts, with the coupling, started from r²SCAN, in our DFT code (3 atoms): 3,174 s on 16 vCPUs (Intel Xeon)."]}